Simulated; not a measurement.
{"formula": "YIrB4", "space_group": "I4/mmm", "property": "relaxed structure and formation energy", "method": {"name": "r²SCAN", "program": "dft", "known_error": "On alloys and other crystals with few anions or none in our tests, it missed measured formation enthalpies by 0.05 eV per atom and volumes by 1.5% on average. Its competing phases and elements may have used any of our builds. Put on one zero, their energies agreed within 0.13 meV per atom in nine of ten, but about one magnetic run in fifty ended in another state."}, "notes": ["A learned potential took the relaxation's first steps, and DFT finished it. No distortion of lower symmetry was looked for, except any that an order of spins or orbitals brings, so the crystal may be unstable against one.", "The values with spin–orbit coupling rest on a further run, with no atom moved. All the others leave it out.", "The hull is built from a list of measured and predicted phases of these elements, in the same method. Most of those were relaxed by a learned potential and then loosely by DFT, which in a few left the potential's cell as it was.", "In our tests the cohesive energies of 22 transition metals missed by 0.4 eV per atom on average, and a compound carries its elements' errors in proportion.", "The states at the Fermi level are averaged over about 0.1 eV.", "A label such as Y1 counts that element's sites, in the structure's order.", "The formation energy is relative to hcp Y (ferromagnetic in r²SCAN, unlike the real metal; the moments lower that metal by about 40 meV per Y atom), fcc Ir and α-rhombohedral B."], "values": {"formation_energy_eV_per_atom": -0.705, "energy_above_hull_meV_per_atom": 0, "cohesive_energy_eV_per_atom": 6.71, "band_gap_eV": 0.0, "states_at_fermi_level_per_eV_per_atom": 0.14, "unenhanced_sommerfeld_coefficient_mJ_per_K2_per_mol_of_atoms": 0.33, "density_g_per_cm3": 8.17, "volume_Å3_per_atom": 10.98, "magnetic_order": "none", "formation_energy_with_spin_orbit_eV_per_atom": -0.702, "band_gap_with_spin_orbit_eV": 0.0, "states_at_fermi_level_with_spin_orbit_per_eV_per_atom": 0.14, "dimensions_of_bonding": 3, "is_polar": false, "nearest_neighbours_Å": {"B–B": 1.7, "Ir–B": 2.21, "Y–B": 2.85}, "neighbours": {"Y1": "16 B (8 at 2.91 and 8 at 2.94 Å) and 4 Ir at 2.95 Å", "Y2": "16 B (4 at 2.85, 8 at 2.91 and 4 at 3.00 Å) and 4 Ir at 3.05 Å", "Ir": "6 B (2 at 2.21 and 4 at 2.26 Å), 2 Ir at 2.68 Å and 4 Y (2 at 2.95 and 2 at 3.05 Å)", "B1": "4 B (1 at 1.70, 1 at 1.75 and 2 at 1.78 Å), 1 Ir at 2.21 Å and 4 Y (2 at 2.91 and 2 at 2.94 Å)", "B2": "3 B (1 at 1.71 and 2 at 1.78 Å), 2 Ir at 2.26 Å and 4 Y (1 at 2.85, 2 at 2.91 and 1 at 3.00 Å)"}, "shortest_distances_of_other_pairs_Å": {"Y–Y": 3.71}, "lowest_mixture_of_other_formulas": [{"formula": "Y2IrB10", "space_group": "Pbam", "share_of_atoms": 0.722, "formation_energy_eV_per_atom": -0.602, "structure_is_from": "Alexandria"}, {"formula": "YIr2B2", "space_group": "Fddd", "share_of_atoms": 0.278, "formation_energy_eV_per_atom": -0.841, "structure_is_from": "the Materials Project"}], "energy_above_that_mixture_meV_per_atom": -36}, "structure": {"cell": {"a": 7.88, "c": 8.489}, "sites": [["Y", "4d", 0, 0.5, 0.25], ["Y", "4e", 0, 0, 0.2817], ["Ir", "8i", 0.2408, 0, 0], ["B", "16l", 0.2356, 0.3923, 0], ["B", "16m", 0.236, 0.236, 0.1511]], "relaxed_in": "r²SCAN", "before_relaxation": {"source": "a guess, made by putting other elements into another crystal's structure, and relaxing or resizing it with learned potentials", "space_group": "I4/mmm", "cell": {"a": 7.856, "c": 8.577}, "sites": [["Y", "4d", 0, 0.5, 0.25], ["Y", "4e", 0, 0, 0.2894], ["Ir", "8i", 0.2389, 0, 0], ["B", "16l", 0.2358, 0.3923, 0], ["B", "16m", 0.2372, 0.2372, 0.1523]]}}, "notes_on_the_results": {"notes": ["Another structure of this formula, one built by analogy with a form of YRhB₄, in space group Pbam, lies 53 meV per atom above the crystal.", "The relaxed crystal is itself among the listed phases, one built by analogy with a form of YNiB₄.", "No lower state came from starting with parallel spins."]}, "run_times": {"relaxation_and_ground_state": ["The learned potential PET-MAD, first guess at the structure, which DFT may not use (24 atoms): 12 s on 4 vCPUs (AMD EPYC).", "r²SCAN single point, 2 runs (24 atoms): 14 s (5×5×5 k-mesh, light settings) and 17 s (32 k-points, spin-polarised) on 4 vCPUs (Intel Xeon).", "r²SCAN single point, 3 runs (24 atoms): from 5 s to 7 s (both of those: 5×5×5 k-mesh, spin-polarised, light settings) on 16 vCPUs (AMD EPYC), summing to 19 s.", "r²SCAN relaxation, 2 runs (24 atoms): 9 s (192 k-points, 6 steps) and 12 s (7×7×7 k-mesh, 4 steps) on 16 vCPUs.", "r²SCAN single point with band energies (24 atoms, 192 k-points, bands at 94 k-points): 15 s on 16 vCPUs (AMD EPYC).", "r²SCAN single point with density of states (24 atoms, 4×4×4 k-mesh, 8×8×8 k-mesh for the density of states): 10 s on 16 vCPUs (Intel Xeon).", "r²SCAN+SOC single point with density of states (24 atoms, 4×4×4 k-mesh, 8×8×8 k-mesh for the density of states): 21 s on 16 vCPUs (AMD EPYC).", "Together these used 26 vCPU-minutes."]}}